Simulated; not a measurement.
{"material": "amorphous Al₆₈Mg₂₃B₉ oxynitride with 9% N", "family": "silicate glasses and oxynitrides", "design": {"base": "Al", "second": "B", "second_percent": 9, "third": "Mg", "third_percent": 23, "fourth": null, "fourth_percent": 0, "nitrogen": 9}, "nominal_atomic_percent": {"Al": 29.24, "B": 3.87, "Mg": 9.89, "N": 5.13, "O": 51.87}, "method": "One cell of this glass, which learned potentials quenched from the melt and DFT then relaxed. One cell's values scatter about the glass's. Springs kept the hot anions from pairing. So fast a quench leaves more disorder than a real glass has, and the composition may really crystallise or unmix. VASP then calculated the cells in r²SCAN+rVV10 at one k-point, without spin. A cell counts as relaxed if no force is over 0.15 eV/Å. A learned potential proposes how the ions follow a strain or a field, and directions in which it slides are pinned. That can leave one cell's modulus a fifth too high. The moduli are Voigt's averages, an upper bound. Neighbours are counted within 1.32 times the cation's usual distance to its three nearest anions, and their means are over the cations. The mean bond length averages each kind of bond's median. The formation energy is from the elements' crystals and molecules, whose runs had their own cutoff and k-meshes, with no correction. The electrons' responses are plain r²SCAN's. The spectrum is of independent electrons on a finer mesh, with the empty bands raised by HSE06's shift. Tauc's line is fitted where α is 30,000 to 200,000 per cm, and no gap is given where it ends well below the cells' lowest transitions. The index is at 633 nm, from ε∞ in a finite field, with that spectrum's dispersion.", "check_against_measurements": {"summary": "Against measurements on dense films and bulk glasses of oxides and oxynitrides, this method's mean error, and its root-mean-square error in a change, were: density 1% low and 5% (45 cases); Young's modulus 18% low and 21% (29 cases); index 1% high and 3% (34 cases); dielectric constant κ 3% low and 37% (76 cases); Tauc gap 13% low and 23% (31 cases, and 1 with no value). Over amorphous materials of all sorts, they were 1% high and 2% for 50 bond lengths, and 1% high and 13% for 53 coordination numbers. No formation energy or thermal conductivity was compared.", "properties": {"density": {"bar": "met", "least_change_taken_as_resolved": "12%"}, "Young's modulus": {"bar": "missed, with an error in a change of 21% (23% among films), against a bar of 11% and 64% for predicting no change", "least_change_taken_as_resolved": "26%"}, "refractive index": {"bar": "missed, with an error in a change of 4.1% among films, against a bar of 3.5% and 19% for predicting no change", "least_change_taken_as_resolved": "7%"}, "dielectric constant κ": {"bar": "missed, with an error in a change of 37% (45% among films), against a bar of 15% and 90% for predicting no change", "least_change_taken_as_resolved": "57%"}, "Tauc gap": {"bar": "missed, with an error in a change of 23%, against a bar of 9% and 39% for predicting no change", "least_change_taken_as_resolved": "26%"}, "mean bond length": {"bar": "missed, with an error in a change of 2.7% among films, against a bar of 2% and 22% for predicting no change", "least_change_taken_as_resolved": "4%"}, "mean coordination number": {"bar": "missed, with an error in a change of 13% (15% among films), against a bar of 10% and 69% for predicting no change", "least_change_taken_as_resolved": "17%"}}}, "atoms_in_the_cell": {"Al": 30, "B": 4, "Mg": 10, "N": 6, "O": 52}, "density_g_per_cm3": 2.982, "youngs_modulus_gpa": 138.272, "mean_coordination": 4.364, "mean_bond_length_angstrom": 1.838, "formation_energy_ev_per_atom": -2.884, "bulk_modulus_gpa": 100.923, "shear_modulus_gpa": 54.367, "failures": [], "structure_from_the_learned_potential": {"cubic_cell_side_angstrom": 10.392, "positions_angstrom": {"Al": [[6.531, 3.545, 2.437], [0.858, 5.342, 8.371], [3.16, 3.682, 4.603], [9.405, 5.942, 4.659], [1.299, 4.941, 2.803], [6.607, 0.272, 3.116], [2.666, 9.245, 4.875], [6.796, 2.237, 5.103], [6.762, 5.195, 5.203], [8.845, 3.431, 7.086], [9.055, 4.01, 10.357], [3.887, 4.981, 9.342], [9.769, 6.771, 1.457], [7.648, 1.768, 0.756], [3.442, 9.77, 7.792], [0.02, 1.529, 9.272], [2.029, 0.158, 0.412], [1.603, 3.402, 0.406], [6.236, 8.682, 8.514], [3.975, 5.197, 1.74], [10.024, 9.191, 4.67], [4.286, 4.223, 6.777], [9.565, 9.751, 1.63], [0.615, 3.688, 5.446], [7.658, 8.722, 5.73], [7.828, 7.67, 3.384], [3.941, 8.756, 10.099], [9.12, 0.015, 7.756], [7.212, 8.881, 0.574], [4.413, 1.038, 5.916]], "B": [[3.005, 7.397, 8.198], [3.721, 0.079, 2.574], [9.314, 1.517, 4.563], [2.274, 7.343, 1.34]], "Mg": [[2.057, 6.604, 5.189], [6.554, 1.241, 8.104], [6.744, 6.097, 0.739], [4.982, 1.026, 0.35], [5.086, 7.828, 3.19], [8.468, 6.37, 8.878], [6.3, 3.877, 8.902], [5.07, 7.156, 6.206], [0.615, 8.308, 9.348], [1.272, 1.474, 3.042]], "N": [[4.347, 8.074, 8.349], [7.822, 0.028, 1.451], [0.651, 5.253, 4.487], [2.283, 8.544, 0.509], [2.66, 6.02, 8.45], [1.201, 6.452, 1.719]], "O": [[9.468, 1.788, 7.77], [7.542, 10.028, 8.406], [8.248, 4.285, 8.66], [4.977, 0.397, 7.451], [10.288, 0.619, 4.239], [5.646, 5.277, 6.55], [7.006, 9.161, 4.142], [9.025, 9.786, 6.13], [8.017, 1.365, 4.127], [6.416, 6.687, 4.355], [8.88, 7.577, 5.12], [7.134, 2.607, 6.78], [6.398, 2.062, 9.831], [6.089, 1.845, 2.109], [8.402, 4.987, 5.805], [3.3, 10.386, 9.468], [9.396, 8.757, 3.068], [9.529, 8.313, 0.554], [10.249, 6.757, 8.392], [4.913, 9.809, 2.622], [0.976, 3.362, 2.038], [1.796, 2.644, 4.65], [9.229, 2.177, 10.353], [6.594, 8.103, 6.883], [3.665, 6.955, 1.706], [3.106, 4.602, 3.132], [2.768, 10.387, 3.543], [3.155, 4.296, 0.431], [2.103, 8.399, 7.826], [0.449, 4.288, 9.801], [5.492, 5.424, 9.809], [4.303, 2.804, 5.672], [3.043, 4.977, 5.81], [5.584, 9.46, 10.284], [0.03, 10.166, 8.935], [3.36, 0.885, 1.504], [5.669, 0.932, 4.71], [6.792, 7.731, 1.889], [7.875, 3.512, 1.335], [7.195, 7.655, 9.614], [8.845, 6.204, 2.959], [8.761, 5.74, 0.38], [4.338, 3.583, 8.354], [9.544, 2.668, 5.294], [1.16, 8.419, 4.966], [3.76, 7.847, 4.867], [6.559, 3.731, 4.204], [5.642, 4.959, 2.015], [1.594, 1.835, 9.991], [0.631, 0.306, 1.516], [2.98, 0.01, 6.149], [0.281, 4.14, 7.126]]}}, "structure_relaxed_by_dft": {"cubic_cell_side_angstrom": 10.386, "positions_angstrom": {"Al": [[6.517, 3.547, 2.441], [0.851, 5.336, 8.364], [3.161, 3.697, 4.598], [9.406, 5.941, 4.662], [1.293, 4.942, 2.802], [6.606, 0.272, 3.116], [2.659, 9.244, 4.872], [6.792, 2.234, 5.097], [6.767, 5.192, 5.199], [8.838, 3.432, 7.083], [9.045, 4.01, 10.351], [3.88, 4.972, 9.337], [9.759, 6.78, 1.463], [7.631, 1.767, 0.764], [3.442, 9.759, 7.792], [0.012, 1.531, 9.274], [2.029, 0.16, 0.407], [1.595, 3.398, 0.406], [6.225, 8.66, 8.511], [3.973, 5.199, 1.732], [10.013, 9.177, 4.66], [4.3, 4.221, 6.766], [9.561, 9.751, 1.627], [0.611, 3.679, 5.446], [7.652, 8.725, 5.738], [7.818, 7.668, 3.388], [3.943, 8.752, 10.101], [9.126, 0.015, 7.747], [7.215, 8.877, 0.572], [4.412, 1.041, 5.918]], "B": [[2.999, 7.382, 8.198], [3.73, 0.079, 2.571], [9.307, 1.506, 4.557], [2.264, 7.35, 1.342]], "Mg": [[2.054, 6.605, 5.192], [6.571, 1.229, 8.097], [6.746, 6.085, 0.749], [4.957, 1.025, 0.304], [5.077, 7.812, 3.163], [8.457, 6.362, 8.872], [6.291, 3.868, 8.902], [5.082, 7.142, 6.158], [0.61, 8.299, 9.336], [1.276, 1.482, 3.043]], "N": [[4.344, 8.068, 8.355], [7.816, 0.03, 1.454], [0.659, 5.247, 4.491], [2.28, 8.548, 0.512], [2.649, 6.009, 8.449], [1.198, 6.459, 1.727]], "O": [[9.45, 1.789, 7.775], [7.548, 10.003, 8.398], [8.238, 4.284, 8.657], [4.987, 0.392, 7.447], [10.283, 0.61, 4.224], [5.666, 5.269, 6.558], [7.015, 9.161, 4.144], [9.025, 9.792, 6.12], [8.007, 1.362, 4.115], [6.401, 6.687, 4.359], [8.871, 7.577, 5.12], [7.128, 2.606, 6.775], [6.396, 2.055, 9.819], [6.083, 1.847, 2.111], [8.405, 4.982, 5.807], [3.306, 0.0, 9.465], [9.394, 8.745, 3.056], [9.521, 8.315, 0.546], [10.237, 6.752, 8.384], [4.92, 9.794, 2.623], [0.972, 3.358, 2.039], [1.799, 2.65, 4.648], [9.215, 2.178, 10.355], [6.585, 8.086, 6.88], [3.671, 6.955, 1.71], [3.099, 4.597, 3.119], [2.768, 10.383, 3.538], [3.147, 4.287, 0.431], [2.099, 8.398, 7.826], [0.442, 4.282, 9.795], [5.483, 5.41, 9.822], [4.295, 2.804, 5.664], [3.082, 5.005, 5.79], [5.588, 9.456, 10.273], [0.038, 10.163, 8.93], [3.369, 0.887, 1.499], [5.665, 0.929, 4.71], [6.792, 7.725, 1.889], [7.854, 3.523, 1.329], [7.183, 7.638, 9.616], [8.84, 6.203, 2.966], [8.763, 5.739, 0.384], [4.336, 3.579, 8.345], [9.539, 2.656, 5.295], [1.158, 8.411, 4.959], [3.753, 7.846, 4.852], [6.568, 3.73, 4.205], [5.636, 4.967, 2.035], [1.59, 1.835, 9.983], [0.636, 0.308, 1.517], [2.983, 0.006, 6.151], [0.28, 4.133, 7.122]]}}, "run_times": ["melt and quench on the learned potential PET-MAD-S 1.6 (with VASP's single points, to correct its pressure), 6 runs (100 to 102 atoms): 2,723 to 5,704 s each on 4 vCPUs (AMD EPYC, Intel Xeon).", "r²SCAN+rVV10 relaxation in VASP, 6 runs (100 to 102 atoms): 172 to 290 s each on 16 vCPUs (AMD EPYC, Intel Xeon).", "r²SCAN response to a field in VASP, 4 runs (100 atoms): 411 to 915 s each on 16 vCPUs (AMD EPYC, Intel Xeon).", "r²SCAN+rVV10 force constants in VASP, 4 runs (100 atoms): 327 to 554 s each on 16 vCPUs (AMD EPYC, Intel Xeon).", "r²SCAN+rVV10 elastic constants in VASP, 6 runs (100 to 102 atoms): 695 to 1,967 s each on 16 vCPUs (AMD EPYC).", "HSE06 levels in VASP, 4 runs (100 atoms): 70 to 112 s each on 16 vCPUs (AMD EPYC, Intel Xeon).", "r²SCAN optical spectrum in VASP, 4 runs (100 atoms): 416 to 534 s each on 16 vCPUs (AMD EPYC)."]}